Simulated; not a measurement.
{"formula": "Sr2HfNbO6", "space_group": "C2/m", "property": "plasma frequency and Fermi velocity", "method": {"name": "r²SCAN", "program": "The DFT code and BoltzTraP2 26.3.1", "known_error": "In our tests on 28 metals, its plasma frequencies missed the measured ones by 13% in the median and were mostly too high, most of all in the magnets Fe and FeSn, at 1.7 and 2.6 times the measured."}, "notes": ["BoltzTraP2 interpolated the bands from 554 irreducible k-points. The sums over the Fermi surface are at 300 K, without spin–orbit coupling. The plasma frequency is Drude's, unscreened. All electrons are taken to have one mean free path λ, which isn't calculated. Correlations that make electrons heavier are left out.", "These are the figures of the magnetic order that is given, and can change much with that order.", "The remaining notes are on the crystal's structure and ground state.", "Without a U, r²SCAN can turn an insulating oxide or halide with moments into a metal.", "r²SCAN can give a metal moments that are too large, or that the real one lacks, and can choose the wrong order."], "caution": "The crystal's structure or ground state is in some doubt; see the notes after the results.", "values": {"plasma_frequency_eV": 2.36, "rms_fermi_velocity_1e5_m_per_s": 3.2, "resistivity_times_mean_free_path_1e-16_ohm_m2": 29.4, "lowest_plasma_frequency_eV": 1.61, "highest_plasma_frequency_eV": 2.85, "resistivity_times_mean_free_path_along_best_axis_1e-16_ohm_m2": 20.8, "resistivity_times_mean_free_path_along_worst_axis_1e-16_ohm_m2": 58.6}, "structure": {"cell": {"a": 9.924, "b": 5.744, "c": 5.778, "beta": 125.5}, "sites": [["Sr", "4i", 0.2493, 0, 0.7434], ["Hf", "2a", 0, 0, 0], ["Nb", "2d", 0, 0.5, 0.5], ["O", "4i", 0.2532, 0, 0.1901], ["O", "8j", 0.0338, 0.2523, 0.2864]], "relaxed_in": "r²SCAN", "starting_structure": "a calculated one from the Alexandria database"}, "ground_state": {"method": "r²SCAN", "program": "dft", "energy_above_hull_meV_per_atom": 43, "magnetic_order": "antiferromagnetic", "kind_of_order_is_decided_in_this_method": false}, "notes_on_the_results": {"notes": ["The plasma frequency is 2.85 eV along b, 2.45 at 5° from a and 1.61 at 5° from the normal to the ab plane, with a root mean square of 2.36. On their own k-mesh, these sums have 0.28 states per eV and atom at the Fermi level.", "The resistivity times λ is 20.8 × 10⁻¹⁶ Ω m² along b, 27.1 at 8° from a and 58.6 at 8° from the normal to the ab plane, with a harmonic mean of 29.4.", "The remaining notes are on the crystal's structure and ground state.", "The magnetic order is undecided, since the runs disagree on how the lowest states rank."]}, "run_times": {"this_property": ["r²SCAN single point with band energies, 5 runs (20 atoms, 384 k-points, spin-polarised): from 45 s (bands at 78 k-points) to 2.1 min (bands at 320 k-points) on 16 vCPUs, summing to 7.5 min.", "BoltzTraP2, band interpolation and Boltzmann transport, 3 runs (20 atoms, 12 bands): from 3 s (78 irreducible k-points) to 4 s (554 irreducible k-points) on 4 vCPUs (AMD EPYC), summing to 10 s.", "Together these used 2.0 vCPU-hours."]}}